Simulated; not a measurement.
{"material": "amorphous Y₀.₉Al₀.₁O₁.₂₉N₀.₁₄ on 4H-SiC", "family": "amorphous insulators on GaN and silicon carbide", "design": {"channel": "4H-SiC", "host": "Y", "guest": "Al", "share": 0.1, "nitrogen": 0.1}, "what": "one periodic stack of amorphous Y₀.₉Al₀.₁O₁.₂₉N₀.₁₄ and 4H-SiC(0001), with two interfaces", "formula": "Al4Y35C120H24N7O60Si120", "method": "Quenched from the melt with the learned potential PET-MAD, and partly relaxed in r²SCAN with the channel's inner planes held. The barriers use this stack's line-up, HSE06 edges for the channel, and dielectric-dependent PBE0 edges for the vibrating glass. The channel is two mirrored halves, whose backs are capped with hydrogen and face each other across a gap.", "check_against_measurements": {"summary": "Barriers for holes were compared with 18 photoemission values from three groups, mostly of simple oxides on GaN. A change of insulator within one group's values was 0.63 eV off, against 1.03 eV for predicting no change, but among the metal oxides alone it was hardly better than predicting no change. Barriers for electrons failed the same check (1.6 eV off, no better than no change), and oxynitrides, the interface's own dipole and the other properties are unchecked.", "properties": {"barrier for holes": {"bar": "missed, with an error in a change of 0.63 eV, where 0.5 was allowed and predicting no change gives 1.03", "least_change_taken_as_resolved": "0.65 eV"}}, "failed": {"barrier for electrons": "an error in a change of 1.63 eV, against a bar of 0.50 and 1.60 for predicting no change"}}, "known_limit": "Against 12 measured cases on GaN and SiC, ten of this method's conduction edges were within about 0.8 eV, as often high as low. MgO's was about 3 eV too low, and that of an oxide of Al and Ti 1.5 eV too high. So a change in the barrier for electrons between insulators was no better than predicting none.", "caveats": ["By our own rule, a cell is partly crystallised if its cations' strongest Bragg peak is over half a perfect crystal's. Glassy ones have 0.15 to 0.4 of it, and some lie between.", "The hybrid's gaps of these glasses can miss those of real films by about 2 eV either way. Silica's is 9.9 eV against a measured 8.9 (Afanas'ev and Stesmans, 2000), and MgO's barriers on GaN are 2.3 eV for holes and 0.1 for electrons, against a measured 1.2 and 2.8 (Supardan and colleagues, 2019)."], "quench_ps": 13.8, "partly_crystallised": false, "strongest_bragg_peak_of_the_cations": 0.378, "barriers_ev": {"electrons": 0.071, "holes": 1.166}, "r2scan_gap_at_one_k_point_ev": 1.741, "largest_force_left_ev_angstrom": 0.104, "structure_from_learned_potential": {"lattice_angstrom": [[9.228, 5.328, 0.0], [-9.228, 5.328, 0.0], [0.0, 0.0, 47.209]], "sites_fractional": [["Si", 0.0073, 0.5037, 0.5802], ["Si", 0.1665, 0.8322, 0.5802], ["Si", 0.9995, 0.0039, 0.5813], ["Si", 0.1696, 0.3395, 0.5817], ["Si", 0.34, 0.6764, 0.5797], ["Si", 0.335, 0.1678, 0.5807], ["Si", 0.5034, 0.5072, 0.5818], ["Si", 0.669, 0.845, 0.5819], ["Si", 0.4996, 0.0036, 0.58], ["Si", 0.6701, 0.3389, 0.582], ["Si", 0.837, 0.6714, 0.5807], ["Si", 0.8338, 0.1754, 0.5804], ["C", 0.1705, 0.6697, 0.5665], ["C", 0.3326, 0.002, 0.5671], ["C", 0.1688, 0.1708, 0.5685], ["C", 0.3367, 0.5052, 0.5679], ["C", 0.5037, 0.8403, 0.5664], ["C", 0.5017, 0.3379, 0.5687], ["C", 0.6693, 0.6732, 0.5684], ["C", 0.8359, 0.0068, 0.5676], ["C", 0.6654, 0.1716, 0.5673], ["C", 0.8372, 0.5037, 0.568], ["C", 0.0014, 0.8377, 0.5675], ["C", 0.0041, 0.3371, 0.567], ["Si", 0.1673, 0.667, 0.5269], ["Si", 0.3331, 0.0002, 0.5271], ["Si", 0.1667, 0.1673, 0.5277], ["Si", 0.3338, 0.5007, 0.5275], ["Si", 0.5009, 0.8346, 0.5269], ["Si", 0.5003, 0.3341, 0.5278], ["Si", 0.6669, 0.6678, 0.5278], ["Si", 0.8336, 0.001, 0.5276], ["Si", 0.6663, 0.1675, 0.5273], ["Si", 0.8338, 0.5003, 0.5275], ["Si", 0.9999, 0.8341, 0.5273], ["Si", 0.0009, 0.3338, 0.5272], ["C", 0.1667, 0.5, 0.5139], ["C", 0.3333, 0.8333, 0.5139], ["C", 0.1667, 1.0, 0.5139], ["C", 0.3333, 0.3333, 0.5139], ["C", 0.5, 0.6667, 0.5139], ["C", 0.5, 0.1667, 0.5139], ["C", 0.6667, 0.5, 0.5139], ["C", 0.8333, 0.8333, 0.5139], ["C", 0.6667, 1.0, 0.5139], ["C", 0.8333, 0.3333, 0.5139], ["C", 0.0, 0.6667, 0.5139], ["C", 0.0, 0.1667, 0.5139], ["Si", 0.1667, 0.5, 0.4738], ["Si", 0.3333, 0.8333, 0.4738], ["Si", 0.1667, 1.0, 0.4738], ["Si", 0.3333, 0.3333, 0.4738], ["Si", 0.5, 0.6667, 0.4738], ["Si", 0.5, 0.1667, 0.4738], ["Si", 0.6667, 0.5, 0.4738], ["Si", 0.8333, 0.8333, 0.4738], ["Si", 0.6667, 1.0, 0.4738], ["Si", 0.8333, 0.3333, 0.4738], ["Si", 0.0, 0.6667, 0.4738], ["Si", 0.0, 0.1667, 0.4738], ["C", 0.1667, 0.6667, 0.4605], ["C", 0.3333, 0.0, 0.4605], ["C", 0.1667, 0.1667, 0.4605], ["C", 0.3333, 0.5, 0.4605], ["C", 0.5, 0.8333, 0.4605], ["C", 0.5, 0.3333, 0.4605], ["C", 0.6667, 0.6667, 0.4605], ["C", 0.8333, 0.0, 0.4605], ["C", 0.6667, 0.1667, 0.4605], ["C", 0.8333, 0.5, 0.4605], ["C", 0.0, 0.8333, 0.4605], ["C", 0.0, 0.3333, 0.4605], ["Si", 0.1667, 0.6667, 0.4205], ["Si", 0.3333, 0.0, 0.4205], ["Si", 0.1667, 0.1667, 0.4205], ["Si", 0.3333, 0.5, 0.4205], ["Si", 0.5, 0.8333, 0.4205], ["Si", 0.5, 0.3333, 0.4205], ["Si", 0.6667, 0.6667, 0.4205], ["Si", 0.8333, 0.0, 0.4205], ["Si", 0.6667, 0.1667, 0.4205], ["Si", 0.8333, 0.5, 0.4205], ["Si", 0.0, 0.8333, 0.4205], ["Si", 0.0, 0.3333, 0.4205], ["C", 1.0, 0.5, 0.4073], ["C", 0.1667, 0.8333, 0.4073], ["C", 0.0, 0.0, 0.4073], ["C", 0.1667, 0.3333, 0.4073], ["C", 0.3333, 0.6667, 0.4073], ["C", 0.3333, 0.1667, 0.4073], ["C", 0.5, 0.5, 0.4073], ["C", 0.6667, 0.8333, 0.4073], ["C", 0.5, 1.0, 0.4073], ["C", 0.6667, 0.3333, 0.4073], ["C", 0.8333, 0.6667, 0.4073], ["C", 0.8333, 0.1667, 0.4073], ["Si", 1.0, 0.5, 0.3672], ["Si", 0.1667, 0.8333, 0.3672], ["Si", 0.0, 0.0, 0.3672], ["Si", 0.1667, 0.3333, 0.3672], ["Si", 0.3333, 0.6667, 0.3672], ["Si", 0.3333, 0.1667, 0.3672], ["Si", 0.5, 0.5, 0.3672], ["Si", 0.6667, 0.8333, 0.3672], ["Si", 0.5, 1.0, 0.3672], ["Si", 0.6667, 0.3333, 0.3672], ["Si", 0.8333, 0.6667, 0.3672], ["Si", 0.8333, 0.1667, 0.3672], ["C", 0.1667, 0.6667, 0.3538], ["C", 0.3333, 0.0, 0.3538], ["C", 0.1667, 0.1667, 0.3538], ["C", 0.3333, 0.5, 0.3538], ["C", 0.5, 0.8333, 0.3538], ["C", 0.5, 0.3333, 0.3538], ["C", 0.6667, 0.6667, 0.3538], ["C", 0.8333, 0.0, 0.3538], ["C", 0.6667, 0.1667, 0.3538], ["C", 0.8333, 0.5, 0.3538], ["C", 0.0, 0.8333, 0.3538], ["C", 0.0, 0.3333, 0.3538], ["H", 0.1667, 0.6667, 0.3311], ["H", 0.3333, 0.0, 0.3311], ["H", 0.1667, 0.1667, 0.3311], ["H", 0.3333, 0.5, 0.3311], ["H", 0.5, 0.8333, 0.3311], ["H", 0.5, 0.3333, 0.3311], ["H", 0.6667, 0.6667, 0.3311], ["H", 0.8333, 0.0, 0.3311], ["H", 0.6667, 0.1667, 0.3311], ["H", 0.8333, 0.5, 0.3311], ["H", 0.0, 0.8333, 0.3311], ["H", 0.0, 0.3333, 0.3311], ["Si", 0.0021, 0.5029, 0.998], ["Si", 0.1643, 0.8357, 0.9994], ["Si", 0.9967, 0.9985, 0.9987], ["Si", 0.1704, 0.3391, 0.9994], ["Si", 0.3337, 0.6749, 0.9961], ["Si", 0.3345, 0.1687, 0.0076], ["Si", 0.5028, 0.5023, 0.9999], ["Si", 0.6649, 0.8351, 0.9999], ["Si", 0.5063, 0.0055, 0.0014], ["Si", 0.6713, 0.3352, 0.0006], ["Si", 0.8337, 0.6663, 0.9996], ["Si", 0.8399, 0.17, 0.9997], ["C", 0.168, 0.6702, 0.0123], ["C", 0.3351, 0.0017, 0.0133], ["C", 0.1657, 0.1674, 0.0125], ["C", 0.3364, 0.5062, 0.0119], ["C", 0.4994, 0.8351, 0.0133], ["C", 0.5024, 0.3353, 0.0138], ["C", 0.6677, 0.6687, 0.013], ["C", 0.8334, 0.0005, 0.0132], ["C", 0.6721, 0.1704, 0.0139], ["C", 0.8355, 0.5019, 0.0133], ["C", 0.9988, 0.835, 0.0131], ["C", 0.0041, 0.3373, 0.013], ["Si", 0.1668, 0.6667, 0.0524], ["Si", 0.3334, 0.9993, 0.0541], ["Si", 0.1655, 0.1666, 0.0538], ["Si", 0.3337, 0.5024, 0.0525], ["Si", 0.4996, 0.8328, 0.0531], ["Si", 0.501, 0.3343, 0.0543], ["Si", 0.6669, 0.6675, 0.0531], ["Si", 0.8329, 0.9996, 0.0531], ["Si", 0.6686, 0.1674, 0.0535], ["Si", 0.8346, 0.5006, 0.0531], ["Si", 0.999, 0.8329, 0.053], ["Si", 0.0008, 0.3348, 0.0529], ["C", 0.1667, 0.5, 0.0666], ["C", 0.3333, 0.8333, 0.0666], ["C", 0.1667, 1.0, 0.0666], ["C", 0.3333, 0.3333, 0.0666], ["C", 0.5, 0.6667, 0.0666], ["C", 0.5, 0.1667, 0.0666], ["C", 0.6667, 0.5, 0.0666], ["C", 0.8333, 0.8333, 0.0666], ["C", 0.6667, 1.0, 0.0666], ["C", 0.8333, 0.3333, 0.0666], ["C", 0.0, 0.6667, 0.0666], ["C", 0.0, 0.1667, 0.0666], ["Si", 0.1667, 0.5, 0.1067], ["Si", 0.3333, 0.8333, 0.1067], ["Si", 0.1667, 1.0, 0.1067], ["Si", 0.3333, 0.3333, 0.1067], ["Si", 0.5, 0.6667, 0.1067], ["Si", 0.5, 0.1667, 0.1067], ["Si", 0.6667, 0.5, 0.1067], ["Si", 0.8333, 0.8333, 0.1067], ["Si", 0.6667, 1.0, 0.1067], ["Si", 0.8333, 0.3333, 0.1067], ["Si", 0.0, 0.6667, 0.1067], ["Si", 0.0, 0.1667, 0.1067], ["C", 0.1667, 0.6667, 0.12], ["C", 0.3333, 0.0, 0.12], ["C", 0.1667, 0.1667, 0.12], ["C", 0.3333, 0.5, 0.12], ["C", 0.5, 0.8333, 0.12], ["C", 0.5, 0.3333, 0.12], ["C", 0.6667, 0.6667, 0.12], ["C", 0.8333, 0.0, 0.12], ["C", 0.6667, 0.1667, 0.12], ["C", 0.8333, 0.5, 0.12], ["C", 0.0, 0.8333, 0.12], ["C", 0.0, 0.3333, 0.12], ["Si", 0.1667, 0.6667, 0.16], ["Si", 0.3333, 0.0, 0.16], ["Si", 0.1667, 0.1667, 0.16], ["Si", 0.3333, 0.5, 0.16], ["Si", 0.5, 0.8333, 0.16], ["Si", 0.5, 0.3333, 0.16], ["Si", 0.6667, 0.6667, 0.16], ["Si", 0.8333, 0.0, 0.16], ["Si", 0.6667, 0.1667, 0.16], ["Si", 0.8333, 0.5, 0.16], ["Si", 0.0, 0.8333, 0.16], ["Si", 0.0, 0.3333, 0.16], ["C", 1.0, 0.5, 0.1732], ["C", 0.1667, 0.8333, 0.1732], ["C", 0.0, 0.0, 0.1732], ["C", 0.1667, 0.3333, 0.1732], ["C", 0.3333, 0.6667, 0.1732], ["C", 0.3333, 0.1667, 0.1732], ["C", 0.5, 0.5, 0.1732], ["C", 0.6667, 0.8333, 0.1732], ["C", 0.5, 1.0, 0.1732], ["C", 0.6667, 0.3333, 0.1732], ["C", 0.8333, 0.6667, 0.1732], ["C", 0.8333, 0.1667, 0.1732], ["Si", 1.0, 0.5, 0.2133], ["Si", 0.1667, 0.8333, 0.2133], ["Si", 0.0, 0.0, 0.2133], ["Si", 0.1667, 0.3333, 0.2133], ["Si", 0.3333, 0.6667, 0.2133], ["Si", 0.3333, 0.1667, 0.2133], ["Si", 0.5, 0.5, 0.2133], ["Si", 0.6667, 0.8333, 0.2133], ["Si", 0.5, 1.0, 0.2133], ["Si", 0.6667, 0.3333, 0.2133], ["Si", 0.8333, 0.6667, 0.2133], ["Si", 0.8333, 0.1667, 0.2133], ["C", 0.1667, 0.6667, 0.2267], ["C", 0.3333, 0.0, 0.2267], ["C", 0.1667, 0.1667, 0.2267], ["C", 0.3333, 0.5, 0.2267], ["C", 0.5, 0.8333, 0.2267], ["C", 0.5, 0.3333, 0.2267], ["C", 0.6667, 0.6667, 0.2267], ["C", 0.8333, 0.0, 0.2267], ["C", 0.6667, 0.1667, 0.2267], ["C", 0.8333, 0.5, 0.2267], ["C", 0.0, 0.8333, 0.2267], ["C", 0.0, 0.3333, 0.2267], ["H", 0.1667, 0.6667, 0.2494], ["H", 0.3333, 0.0, 0.2494], ["H", 0.1667, 0.1667, 0.2494], ["H", 0.3333, 0.5, 0.2494], ["H", 0.5, 0.8333, 0.2494], ["H", 0.5, 0.3333, 0.2494], ["H", 0.6667, 0.6667, 0.2494], ["H", 0.8333, 0.0, 0.2494], ["H", 0.6667, 0.1667, 0.2494], ["H", 0.8333, 0.5, 0.2494], ["H", 0.0, 0.8333, 0.2494], ["H", 0.0, 0.3333, 0.2494], ["O", 0.6659, 0.3319, 0.9665], ["O", 0.2182, 0.8572, 0.9006], ["O", 0.0237, 0.5078, 0.6148], ["N", 0.5765, 0.9595, 0.9141], ["O", 0.336, 0.0702, 0.7503], ["O", 0.7303, 0.6333, 0.7868], ["O", 0.516, 0.0105, 0.967], ["O", 0.1571, 0.1479, 0.6715], ["Y", 0.5045, 0.5291, 0.8106], ["Y", 0.0908, 0.9427, 0.8818], ["O", 0.9438, 0.8032, 0.8471], ["Y", 0.6146, 0.9013, 0.7018], ["Y", 0.2502, 0.2765, 0.7706], ["N", 0.9308, 0.9878, 0.9035], ["O", 0.3349, 0.1594, 0.6166], ["Y", 0.296, 0.1307, 0.706], ["Y", 0.3846, 0.3667, 0.8746], ["O", 0.4733, 0.2948, 0.6751], ["Y", 0.0986, 0.6935, 0.9345], ["O", 0.06, 0.6679, 0.7724], ["O", 0.988, 0.0011, 0.9642], ["Y", 0.2013, 0.5413, 0.645], ["O", 0.1262, 0.1825, 0.7271], ["O", 0.877, 0.6452, 0.9082], ["Y", 0.1637, 0.9775, 0.6413], ["Y", 0.8721, 0.5157, 0.6445], ["O", 0.9994, 0.0058, 0.6166], ["Y", 0.8789, 0.3287, 0.7092], ["O", 0.9263, 0.4854, 0.8322], ["Al", 0.5082, 0.8622, 0.6352], ["Y", 0.0539, 0.356, 0.83], ["O", 0.3617, 0.5251, 0.7694], ["Y", 0.6869, 0.6991, 0.6413], ["O", 0.9808, 0.2656, 0.6758], ["O", 0.7533, 0.4076, 0.7388], ["Y", 0.6616, 0.4731, 0.932], ["O", 0.1625, 0.8498, 0.9657], ["Y", 0.2496, 0.7828, 0.6937], ["Y", 0.8248, 0.5795, 0.8616], ["O", 0.8674, 0.2274, 0.9057], ["Y", 0.8703, 0.0806, 0.6454], ["O", 0.3555, 0.6967, 0.6144], ["O", 0.4448, 0.3257, 0.7933], ["Al", 0.7305, 0.7655, 0.7624], ["O", 0.7891, 0.8898, 0.675], ["Y", 0.355, 0.506, 0.9377], ["Y", 0.9176, 0.0995, 0.7569], ["Y", 0.5405, 0.2528, 0.7629], ["O", 0.3791, 0.7515, 0.7256], ["O", 0.0035, 0.5088, 0.9638], ["Y", 0.826, 0.8285, 0.9367], ["N", 0.666, 0.8613, 0.618], ["O", 0.5097, 0.4888, 0.9658], ["O", 0.1172, 0.8746, 0.7129], ["O", 0.1596, 0.8221, 0.6145], ["O", 0.8279, 0.6624, 0.965], ["O", 0.5837, 0.2676, 0.9076], ["Y", 0.8838, 0.8111, 0.7042], ["O", 0.5061, 0.5121, 0.6174], ["O", 0.6535, 0.8356, 0.9646], ["O", 0.4895, 0.9969, 0.615], ["O", 0.746, 0.3457, 0.6768], ["Y", 0.7612, 0.0337, 0.8821], ["Y", 0.1205, 0.8926, 0.7603], ["O", 0.528, 0.5348, 0.9087], ["Y", 0.4097, 0.5591, 0.7226], ["O", 0.5809, 0.0288, 0.8527], ["O", 0.1184, 0.4286, 0.722], ["O", 0.6339, 0.0209, 0.6624], ["Y", 0.5607, 0.1705, 0.6496], ["Al", 0.5078, 0.8624, 0.9472], ["Y", 0.6428, 0.4502, 0.7037], ["O", 0.4179, 0.753, 0.6667], ["O", 0.6956, 0.2557, 0.7926], ["Y", 0.167, 0.5407, 0.7619], ["O", 0.8376, 0.6691, 0.6159], ["Y", 0.3435, 0.3336, 0.6445], ["O", 0.8512, 0.1735, 0.9656], ["Y", 0.9147, 0.9415, 0.817], ["O", 0.0733, 0.6021, 0.6719], ["O", 0.3355, 0.9969, 0.6724], ["O", 0.6051, 0.5033, 0.8484], ["Y", 0.848, 0.4998, 0.7893], ["O", 0.8319, 0.1949, 0.6141], ["O", 0.9125, 0.877, 0.7489], ["O", 0.0912, 0.0551, 0.7881], ["Y", 0.6937, 0.1834, 0.9364], ["O", 0.298, 0.1308, 0.8719], ["N", 0.7376, 0.9151, 0.7867], ["Y", 0.4428, 0.0407, 0.8865], ["O", 0.2888, 0.4266, 0.8364], ["O", 0.7892, 0.626, 0.6751], ["Al", 0.1303, 0.2881, 0.6956], ["O", 0.885, 0.1151, 0.8373], ["O", 0.4399, 0.3529, 0.731], ["Y", 0.0248, 0.1975, 0.9304], ["O", 0.2192, 0.3514, 0.9057], ["O", 0.2929, 0.4412, 0.6798], ["O", 0.6747, 0.3463, 0.617], ["N", 0.0441, 0.3241, 0.7836], ["O", 0.1797, 0.3361, 0.9652], ["N", 0.3428, 0.6934, 0.9593], ["Y", 0.6837, 0.0718, 0.813], ["O", 0.77, 0.1041, 0.7255], ["O", 0.1815, 0.3524, 0.6168], ["N", 0.6495, 0.7032, 0.7251]]}, "structure_after_r2scan": {"lattice_angstrom": [[9.228, 5.328, 0.0], [-9.228, 5.328, 0.0], [0.0, 0.0, 47.209]], "sites_fractional": [["Si", 0.0042, 0.4994, 0.5798], ["Si", 0.1649, 0.8279, 0.5797], ["Si", 0.9967, 0.9991, 0.581], ["Si", 0.1664, 0.3348, 0.5812], ["Si", 0.3366, 0.6713, 0.579], ["Si", 0.3312, 0.1619, 0.5808], ["Si", 0.4982, 0.5, 0.5815], ["Si", 0.6657, 0.8386, 0.5818], ["Si", 0.4971, 0.9983, 0.5796], ["Si", 0.6659, 0.3325, 0.5818], ["Si", 0.8352, 0.666, 0.5808], ["Si", 0.8318, 0.1708, 0.5805], ["C", 0.1676, 0.6654, 0.5661], ["C", 0.331, 0.9981, 0.5669], ["C", 0.1662, 0.1665, 0.5684], ["C", 0.3337, 0.5008, 0.5676], ["C", 0.5014, 0.8357, 0.5661], ["C", 0.4983, 0.3325, 0.5686], ["C", 0.6667, 0.6674, 0.5687], ["C", 0.8331, 0.0023, 0.5676], ["C", 0.6635, 0.1669, 0.5673], ["C", 0.834, 0.4987, 0.568], ["C", 0.999, 0.8332, 0.5674], ["C", 0.0012, 0.333, 0.5668], ["Si", 0.1668, 0.6663, 0.5267], ["Si", 0.3329, 0.9997, 0.5271], ["Si", 0.1664, 0.1666, 0.5277], ["Si", 0.3333, 0.4999, 0.5274], ["Si", 0.5007, 0.834, 0.5268], ["Si", 0.4996, 0.333, 0.5278], ["Si", 0.6665, 0.6669, 0.5279], ["Si", 0.8331, 0.0002, 0.5276], ["Si", 0.666, 0.1667, 0.5274], ["Si", 0.8333, 0.4994, 0.5276], ["Si", 0.9994, 0.8332, 0.5273], ["Si", 0.0005, 0.3331, 0.5272], ["C", 0.1667, 0.5, 0.5139], ["C", 0.3333, 0.8333, 0.5139], ["C", 0.1667, 1.0, 0.5139], ["C", 0.3333, 0.3333, 0.5139], ["C", 0.5, 0.6667, 0.5139], ["C", 0.5, 0.1667, 0.5139], ["C", 0.6667, 0.5, 0.5139], ["C", 0.8333, 0.8333, 0.5139], ["C", 0.6667, 1.0, 0.5139], ["C", 0.8333, 0.3333, 0.5139], ["C", 0.0, 0.6667, 0.5139], ["C", 0.0, 0.1667, 0.5139], ["Si", 0.1667, 0.5, 0.4738], ["Si", 0.3333, 0.8333, 0.4738], ["Si", 0.1667, 1.0, 0.4738], ["Si", 0.3333, 0.3333, 0.4738], ["Si", 0.5, 0.6667, 0.4738], ["Si", 0.5, 0.1667, 0.4738], ["Si", 0.6667, 0.5, 0.4738], ["Si", 0.8333, 0.8333, 0.4738], ["Si", 0.6667, 1.0, 0.4738], ["Si", 0.8333, 0.3333, 0.4738], ["Si", 0.0, 0.6667, 0.4738], ["Si", 0.0, 0.1667, 0.4738], ["C", 0.1667, 0.6667, 0.4605], ["C", 0.3333, 0.0, 0.4605], ["C", 0.1667, 0.1667, 0.4605], ["C", 0.3333, 0.5, 0.4605], ["C", 0.5, 0.8333, 0.4605], ["C", 0.5, 0.3333, 0.4605], ["C", 0.6667, 0.6667, 0.4605], ["C", 0.8333, 0.0, 0.4605], ["C", 0.6667, 0.1667, 0.4605], ["C", 0.8333, 0.5, 0.4605], ["C", 0.0, 0.8333, 0.4605], ["C", 0.0, 0.3333, 0.4605], ["Si", 0.1667, 0.6667, 0.4205], ["Si", 0.3333, 0.0, 0.4205], ["Si", 0.1667, 0.1667, 0.4205], ["Si", 0.3333, 0.5, 0.4205], ["Si", 0.5, 0.8333, 0.4205], ["Si", 0.5, 0.3333, 0.4205], ["Si", 0.6667, 0.6667, 0.4205], ["Si", 0.8333, 0.0, 0.4205], ["Si", 0.6667, 0.1667, 0.4205], ["Si", 0.8333, 0.5, 0.4205], ["Si", 0.0, 0.8333, 0.4205], ["Si", 0.0, 0.3333, 0.4205], ["C", 1.0, 0.5, 0.4073], ["C", 0.1667, 0.8333, 0.4073], ["C", 0.0, 0.0, 0.4073], ["C", 0.1667, 0.3333, 0.4073], ["C", 0.3333, 0.6667, 0.4073], ["C", 0.3333, 0.1667, 0.4073], ["C", 0.5, 0.5, 0.4073], ["C", 0.6667, 0.8333, 0.4073], ["C", 0.5, 1.0, 0.4073], ["C", 0.6667, 0.3333, 0.4073], ["C", 0.8333, 0.6667, 0.4073], ["C", 0.8333, 0.1667, 0.4073], ["Si", 1.0, 0.5, 0.3672], ["Si", 0.1667, 0.8333, 0.3672], ["Si", 0.0, 0.0, 0.3672], ["Si", 0.1667, 0.3333, 0.3672], ["Si", 0.3333, 0.6667, 0.3672], ["Si", 0.3333, 0.1667, 0.3672], ["Si", 0.5, 0.5, 0.3672], ["Si", 0.6667, 0.8333, 0.3672], ["Si", 0.5, 1.0, 0.3672], ["Si", 0.6667, 0.3333, 0.3672], ["Si", 0.8333, 0.6667, 0.3672], ["Si", 0.8333, 0.1667, 0.3672], ["C", 0.1667, 0.6667, 0.3538], ["C", 0.3333, 0.0, 0.3538], ["C", 0.1667, 0.1667, 0.3538], ["C", 0.3333, 0.5, 0.3538], ["C", 0.5, 0.8333, 0.3538], ["C", 0.5, 0.3333, 0.3538], ["C", 0.6667, 0.6667, 0.3538], ["C", 0.8333, 0.0, 0.3538], ["C", 0.6667, 0.1667, 0.3538], ["C", 0.8333, 0.5, 0.3538], ["C", 0.0, 0.8333, 0.3538], ["C", 0.0, 0.3333, 0.3538], ["H", 0.1667, 0.6667, 0.3311], ["H", 0.3333, 0.0, 0.3311], ["H", 0.1667, 0.1667, 0.3311], ["H", 0.3333, 0.5, 0.3311], ["H", 0.5, 0.8333, 0.3311], ["H", 0.5, 0.3333, 0.3311], ["H", 0.6667, 0.6667, 0.3311], ["H", 0.8333, 0.0, 0.3311], ["H", 0.6667, 0.1667, 0.3311], ["H", 0.8333, 0.5, 0.3311], ["H", 0.0, 0.8333, 0.3311], ["H", 0.0, 0.3333, 0.3311], ["Si", 0.999, 0.4986, 0.9982], ["Si", 0.1629, 0.834, 0.9996], ["Si", 0.9952, 0.9953, 0.9988], ["Si", 0.168, 0.3347, 0.9992], ["Si", 0.3313, 0.6704, 0.9963], ["Si", 0.3331, 0.1661, 0.0074], ["Si", 0.5008, 0.499, 0.9998], ["Si", 0.6638, 0.8318, 0.0], ["Si", 0.5044, 0.0021, 0.0012], ["Si", 0.6685, 0.3308, 0.0003], ["Si", 0.8309, 0.6616, 0.9997], ["Si", 0.8376, 0.1666, 0.9994], ["C", 0.1659, 0.6674, 0.0121], ["C", 0.334, 0.9994, 0.0134], ["C", 0.1642, 0.1644, 0.0126], ["C", 0.3343, 0.5024, 0.0118], ["C", 0.498, 0.832, 0.0131], ["C", 0.5009, 0.3328, 0.0137], ["C", 0.6658, 0.6657, 0.013], ["C", 0.832, 0.9979, 0.0131], ["C", 0.6701, 0.167, 0.0137], ["C", 0.833, 0.4977, 0.0132], ["C", 0.9969, 0.8317, 0.0131], ["C", 0.0022, 0.3339, 0.0128], ["Si", 0.1663, 0.6661, 0.0524], ["Si", 0.3333, 0.9992, 0.0541], ["Si", 0.1653, 0.166, 0.0538], ["Si", 0.3333, 0.5017, 0.0524], ["Si", 0.4994, 0.8323, 0.053], ["Si", 0.5007, 0.3338, 0.0542], ["Si", 0.6665, 0.6669, 0.053], ["Si", 0.8326, 0.9991, 0.053], ["Si", 0.6683, 0.1669, 0.0533], ["Si", 0.834, 0.4996, 0.053], ["Si", 0.9985, 0.8322, 0.0529], ["Si", 0.0005, 0.3341, 0.0527], ["C", 0.1667, 0.5, 0.0666], ["C", 0.3333, 0.8333, 0.0666], ["C", 0.1667, 1.0, 0.0666], ["C", 0.3333, 0.3333, 0.0666], ["C", 0.5, 0.6667, 0.0666], ["C", 0.5, 0.1667, 0.0666], ["C", 0.6667, 0.5, 0.0666], ["C", 0.8333, 0.8333, 0.0666], ["C", 0.6667, 1.0, 0.0666], ["C", 0.8333, 0.3333, 0.0666], ["C", 0.0, 0.6667, 0.0666], ["C", 0.0, 0.1667, 0.0666], ["Si", 0.1667, 0.5, 0.1067], ["Si", 0.3333, 0.8333, 0.1067], ["Si", 0.1667, 1.0, 0.1067], ["Si", 0.3333, 0.3333, 0.1067], ["Si", 0.5, 0.6667, 0.1067], ["Si", 0.5, 0.1667, 0.1067], ["Si", 0.6667, 0.5, 0.1067], ["Si", 0.8333, 0.8333, 0.1067], ["Si", 0.6667, 1.0, 0.1067], ["Si", 0.8333, 0.3333, 0.1067], ["Si", 0.0, 0.6667, 0.1067], ["Si", 0.0, 0.1667, 0.1067], ["C", 0.1667, 0.6667, 0.12], ["C", 0.3333, 0.0, 0.12], ["C", 0.1667, 0.1667, 0.12], ["C", 0.3333, 0.5, 0.12], ["C", 0.5, 0.8333, 0.12], ["C", 0.5, 0.3333, 0.12], ["C", 0.6667, 0.6667, 0.12], ["C", 0.8333, 0.0, 0.12], ["C", 0.6667, 0.1667, 0.12], ["C", 0.8333, 0.5, 0.12], ["C", 0.0, 0.8333, 0.12], ["C", 0.0, 0.3333, 0.12], ["Si", 0.1667, 0.6667, 0.16], ["Si", 0.3333, 0.0, 0.16], ["Si", 0.1667, 0.1667, 0.16], ["Si", 0.3333, 0.5, 0.16], ["Si", 0.5, 0.8333, 0.16], ["Si", 0.5, 0.3333, 0.16], ["Si", 0.6667, 0.6667, 0.16], ["Si", 0.8333, 0.0, 0.16], ["Si", 0.6667, 0.1667, 0.16], ["Si", 0.8333, 0.5, 0.16], ["Si", 0.0, 0.8333, 0.16], ["Si", 0.0, 0.3333, 0.16], ["C", 1.0, 0.5, 0.1732], ["C", 0.1667, 0.8333, 0.1732], ["C", 0.0, 0.0, 0.1732], ["C", 0.1667, 0.3333, 0.1732], ["C", 0.3333, 0.6667, 0.1732], ["C", 0.3333, 0.1667, 0.1732], ["C", 0.5, 0.5, 0.1732], ["C", 0.6667, 0.8333, 0.1732], ["C", 0.5, 1.0, 0.1732], ["C", 0.6667, 0.3333, 0.1732], ["C", 0.8333, 0.6667, 0.1732], ["C", 0.8333, 0.1667, 0.1732], ["Si", 1.0, 0.5, 0.2133], ["Si", 0.1667, 0.8333, 0.2133], ["Si", 0.0, 0.0, 0.2133], ["Si", 0.1667, 0.3333, 0.2133], ["Si", 0.3333, 0.6667, 0.2133], ["Si", 0.3333, 0.1667, 0.2133], ["Si", 0.5, 0.5, 0.2133], ["Si", 0.6667, 0.8333, 0.2133], ["Si", 0.5, 1.0, 0.2133], ["Si", 0.6667, 0.3333, 0.2133], ["Si", 0.8333, 0.6667, 0.2133], ["Si", 0.8333, 0.1667, 0.2133], ["C", 0.1667, 0.6667, 0.2267], ["C", 0.3333, 0.0, 0.2267], ["C", 0.1667, 0.1667, 0.2267], ["C", 0.3333, 0.5, 0.2267], ["C", 0.5, 0.8333, 0.2267], ["C", 0.5, 0.3333, 0.2267], ["C", 0.6667, 0.6667, 0.2267], ["C", 0.8333, 0.0, 0.2267], ["C", 0.6667, 0.1667, 0.2267], ["C", 0.8333, 0.5, 0.2267], ["C", 0.0, 0.8333, 0.2267], ["C", 0.0, 0.3333, 0.2267], ["H", 0.1667, 0.6667, 0.2494], ["H", 0.3333, 0.0, 0.2494], ["H", 0.1667, 0.1667, 0.2494], ["H", 0.3333, 0.5, 0.2494], ["H", 0.5, 0.8333, 0.2494], ["H", 0.5, 0.3333, 0.2494], ["H", 0.6667, 0.6667, 0.2494], ["H", 0.8333, 0.0, 0.2494], ["H", 0.6667, 0.1667, 0.2494], ["H", 0.8333, 0.5, 0.2494], ["H", 0.0, 0.8333, 0.2494], ["H", 0.0, 0.3333, 0.2494], ["O", 0.6598, 0.3221, 0.9661], ["O", 0.2126, 0.8318, 0.8997], ["O", 0.0186, 0.5018, 0.6143], ["N", 0.569, 0.946, 0.914], ["O", 0.3122, 0.0386, 0.7504], ["O", 0.7055, 0.595, 0.7861], ["O", 0.5124, 0.0023, 0.9668], ["O", 0.1434, 0.1303, 0.6715], ["Y", 0.4822, 0.4961, 0.8104], ["Y", 0.0728, 0.9074, 0.8822], ["O", 0.9284, 0.7711, 0.8468], ["Y", 0.595, 0.8694, 0.7007], ["Y", 0.2281, 0.2383, 0.7712], ["N", 0.9235, 0.9722, 0.9029], ["O", 0.3257, 0.1479, 0.6167], ["Y", 0.2768, 0.1067, 0.706], ["Y", 0.37, 0.3386, 0.8752], ["O", 0.4575, 0.2758, 0.6751], ["Y", 0.1266, 0.6897, 0.9372], ["O", 0.0339, 0.6294, 0.7722], ["O", 0.9865, 0.9953, 0.9643], ["Y", 0.1964, 0.5337, 0.6437], ["O", 0.107, 0.1569, 0.7273], ["O", 0.8589, 0.6369, 0.9069], ["Y", 0.1515, 0.9612, 0.641], ["Y", 0.8602, 0.4948, 0.6444], ["O", 0.9944, 0.9971, 0.6162], ["Y", 0.8496, 0.2889, 0.7095], ["O", 0.9049, 0.4504, 0.8326], ["Al", 0.5007, 0.8501, 0.6346], ["Y", 0.0341, 0.3233, 0.831], ["O", 0.3339, 0.4883, 0.7698], ["Y", 0.6764, 0.6805, 0.6404], ["O", 0.9574, 0.2352, 0.6765], ["O", 0.7296, 0.3722, 0.7389], ["Y", 0.6562, 0.4639, 0.9322], ["O", 0.1646, 0.8502, 0.9657], ["Y", 0.2378, 0.764, 0.6937], ["Y", 0.8042, 0.5493, 0.8625], ["O", 0.8596, 0.2121, 0.9051], ["Y", 0.8543, 0.0583, 0.6448], ["O", 0.3505, 0.6889, 0.6136], ["O", 0.4246, 0.2923, 0.7933], ["Al", 0.7096, 0.731, 0.7624], ["O", 0.7745, 0.8644, 0.6747], ["Y", 0.3479, 0.4932, 0.9369], ["Y", 0.8962, 0.0644, 0.757], ["Y", 0.5187, 0.219, 0.7626], ["O", 0.371, 0.7286, 0.7241], ["O", 0.0003, 0.502, 0.9639], ["Y", 0.826, 0.8186, 0.9374], ["N", 0.6598, 0.8488, 0.618], ["O", 0.5052, 0.4846, 0.9654], ["O", 0.0987, 0.8474, 0.7127], ["O", 0.16, 0.817, 0.6138], ["O", 0.8214, 0.6524, 0.9652], ["O", 0.5789, 0.2568, 0.9065], ["Y", 0.8653, 0.7825, 0.7039], ["O", 0.4944, 0.4976, 0.6172], ["O", 0.6517, 0.8289, 0.9646], ["O", 0.4855, 0.9874, 0.6146], ["O", 0.7301, 0.3237, 0.6771], ["Y", 0.7533, 0.0151, 0.8825], ["Y", 0.0985, 0.8563, 0.76], ["O", 0.5125, 0.5085, 0.9078], ["Y", 0.3892, 0.5296, 0.7238], ["O", 0.5667, 0.0015, 0.8524], ["O", 0.0886, 0.3963, 0.7226], ["O", 0.6199, 0.0022, 0.6624], ["Y", 0.5471, 0.1544, 0.6494], ["Al", 0.5072, 0.8541, 0.9477], ["Y", 0.6259, 0.4271, 0.7043], ["O", 0.4065, 0.7369, 0.6656], ["O", 0.6734, 0.2222, 0.7922], ["Y", 0.1341, 0.4957, 0.7631], ["O", 0.8357, 0.6601, 0.6161], ["Y", 0.33, 0.3186, 0.6447], ["O", 0.8464, 0.1668, 0.9651], ["Y", 0.8965, 0.9102, 0.8177], ["O", 0.0659, 0.5916, 0.6704], ["O", 0.3217, 0.9785, 0.6726], ["O", 0.5869, 0.4756, 0.8478], ["Y", 0.8216, 0.4644, 0.7901], ["O", 0.8299, 0.1863, 0.6144], ["O", 0.8913, 0.8417, 0.749], ["O", 0.0697, 0.0178, 0.788], ["Y", 0.6874, 0.1732, 0.9359], ["O", 0.2799, 0.101, 0.8729], ["N", 0.7182, 0.8809, 0.7872], ["Y", 0.4328, 0.0198, 0.8862], ["O", 0.2693, 0.3936, 0.8362], ["O", 0.7718, 0.6005, 0.6745], ["Al", 0.11, 0.264, 0.6955], ["O", 0.8695, 0.0858, 0.8376], ["O", 0.4208, 0.3213, 0.7315], ["Y", 0.0172, 0.1828, 0.9306], ["O", 0.2088, 0.3358, 0.9055], ["O", 0.273, 0.4204, 0.6807], ["O", 0.6656, 0.3336, 0.6169], ["N", 0.0166, 0.2819, 0.7847], ["O", 0.1758, 0.3285, 0.9649], ["N", 0.3381, 0.6863, 0.9589], ["Y", 0.6703, 0.0439, 0.813], ["O", 0.7466, 0.0656, 0.7259], ["O", 0.1771, 0.3459, 0.6163], ["N", 0.6303, 0.6673, 0.7248]]}, "definitions": "The barrier for holes is the channel's valence edge less the insulator's, and that for electrons is the insulator's conduction edge less the channel's. By our own rule, the glass's valence edge passes over one filled level for every 20 anions, which in oxides usually puts it 0.2 to 0.7 eV under the highest, and with nitrogen can put it further. Its conduction edge passes over up to as many empty levels that are spread over fewer than ten atoms.", "run_times": ["r²SCAN and HSE06 on the channel's crystal (8 atoms): 8 s on 16 vCPUs (Intel Xeon).", "melt, quench and vibrations of the glass with PET-MAD, 6 runs (102 atoms): 2,428 to 3,088 s each on 4 vCPUs (AMD EPYC).", "r²SCAN relaxation of the glass in the DFT code, 6 runs (102 atoms): 143 to 915 s each on 16 vCPUs (AMD EPYC, Intel Xeon).", "levels of the glass in the DFT code, once with HSE06 and twice with dielectric-dependent PBE0, 6 runs (102 atoms): 200 to 409 s each on 16 vCPUs (AMD EPYC, Intel Xeon).", "melt and quench of the insulator on the channel with PET-MAD, 10 runs (274 atoms): 835 to 1,970 s each on 16 vCPUs (AMD EPYC, Intel Xeon).", "r²SCAN relaxation of the stack in the DFT code, 10 runs (370 atoms): 200 to 392 s each on 16 vCPUs (AMD EPYC, Intel Xeon)."]}